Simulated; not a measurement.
{"formula": "RbK2SbF6", "space_group": "R3", "property": "spin–orbit splittings at the band edges", "method": {"name": "r²SCAN with spin–orbit coupling", "program": "dft", "known_error": "In our tests on 11 semiconductors with no atom heavier than tellurium, r²SCAN's split-off energies were typically 5% under the measured ones (in Carrier and Wei, arXiv:cond-mat/0403409), while its gaps are usually too narrow, and its spin splittings have had only one test against measurement (Sakano et al., arXiv:1205.3005)."}, "notes": ["The bands, and so the gap, were made self-consistent with spin–orbit coupling, with no atom moved.", "Coordinates of k are in the reciprocal axes of the conventional cell.", "The remaining notes are on the crystal's structure and ground state.", "The gap of a halide in r²SCAN is typically 25 to 35% too narrow, by our tests."], "values": {"r²SCAN_gap_without_the_coupling_eV": 5.04, "r²SCAN_gap_with_the_coupling_eV": 5.0, "valence_top_at": "near k = (0.17, 0.17, 1.5)", "conduction_bottom_at": "zone-boundary point k = (0, 0, 1.5)", "valence_spin_splitting_meV": 1, "conduction_spin_splitting_meV": 0, "conduction_spin_splitting_coefficient_α_eV_Å": "under 0.05"}, "structure": {"cell": {"a": 6.681, "c": 14.965}, "sites": [["Rb", "3a", 0, 0, 0], ["K", "3a", 0, 0, 0.2398], ["K", "3a", 0, 0, 0.7445], ["Sb", "3a", 0, 0, 0.5027], ["F", "9b", 0.0211, 0.3739, 0.797], ["F", "9b", 0.0174, 0.7807, 0.5935]], "relaxed_in": "r²SCAN", "starting_structure": "a calculated one from the Alexandria database"}, "ground_state": {"method": "r²SCAN", "program": "dft", "energy_above_hull_meV_per_atom": 48, "magnetic_order": "none"}, "notes_on_the_results": {"notes": ["Without the coupling, neither edge is a threefold level that lies clear of the other bands, so no split-off energy is given.", "Spins at the valence edge: the band's two branches lie within 1 meV of each other. The edge is a valley away from the k-points at which time reversal makes them meet, so it has no linear coefficient.", "Spins at the conduction edge: the band's two branches lie within 1 meV of each other. Near the zone-boundary point k = (0, 0, 1.5) they have no splitting that is linear in k, or one with a coefficient under 0.05 eV Å. The fit gives about 0.029, which is too small to be resolved here."]}, "run_times": {"this_property": ["r²SCAN+SOC single point with band energies (10 atoms, 4×4×4 k-mesh, with a search for the band edges over many further k-points): 17 s on 16 vCPUs (Intel Xeon)."]}}